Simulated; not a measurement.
{"formula": "MgSiN2", "space_group": "Pna2_1", "property": "point defect", "of": {"defect": "C on N's site", "site": ["N", "4a", 0.1094, 0.1557, 0.423]}, "method": {"name": "HSE06 supercell at one k-point, with the atoms held where r²SCAN left them after a search in PBEsol, and corrected for its size", "program": "VASP 6.6.1, with our DFT code for the band gap and the permittivities, and pydefect 0.10.1 for the correction", "known_error": "Only two deep acceptors' levels were checked, which were 0.06 and 0.13 eV deeper than measured."}, "notes": ["Each charge's spin was chosen in PBEsol, at a k-point that splits degenerate levels, so a higher one may be the true one. Only the nearest neighbours are listed, so longer bonds may be left out.", "The remaining notes are on the crystal's structure and ground state.", "The gap in r²SCAN is typically 20 to 30% too narrow, by our tests."], "caution": "Some of these results are doubtful; see the notes after them.", "structure": {"cell": {"a": 5.271, "b": 6.454, "c": 4.985}, "sites": [["Mg", "4a", 0.0846, 0.1228, 0], ["Si", "4a", 0.0701, 0.6255, 0.0124], ["N", "4a", 0.0484, 0.5953, 0.3594], ["N", "4a", 0.1094, 0.1557, 0.423]], "relaxed_in": "r²SCAN", "starting_structure": "a calculated one from the Materials Project"}, "values": {"host_band_gap_eV": 5.53, "stable_charges": [1, 0, -1], "transition_levels": [{"charges": "+1/0", "above_valence_band_eV": 0.72, "below_conduction_band_eV": 4.81}, {"charges": "0/-1", "above_valence_band_eV": 1.94, "below_conduction_band_eV": 3.59}]}, "ground_state": {"method": "r²SCAN", "program": "our DFT code", "energy_above_hull_meV_per_atom": 0, "magnetic_order": "none"}, "notes_on_the_results": {"notes": ["Charges from +1 to −1 were calculated, in a supercell of 64 atoms whose images lie 9.7 Å apart. There, at one mean-value k-point, away from Γ, VASP relaxed eight defect structures with PBEsol, and then, with r²SCAN, the best at each charge that the defect held. A relaxation stops, often at its first step in the second functional, once it is predicted to gain under 4 meV more in the first or 8 meV in the second, and that gain is counted. One that runs out of steps may have up to 50 meV left. The size correction (after Kumagai and Oba) uses a static permittivity of 7.5 to 9.3 by axis. Of two sites it is on the one that is lowest at a charge of −1, by 0.32 eV in PBEsol. Its other charges were started only there, and on another site its levels may differ.", "VASP then ran HSE06 on three of the defect's structures and on the perfect cell, with the atoms held. Those are the states that were stable in r²SCAN or might become so, and the hybrid hasn't tested any other charge. The valence-band top is the perfect cell's highest level, moved by r²SCAN's step from its k-point to the true top, and the gap of 5.5 eV is HSE06's by our DFT code.", "As the Fermi level rises through the gap, the defect's charge goes from +1 to 0, then −1. (+1/0) lies 0.72 eV above the valence-band top and 4.81 eV below the conduction-band bottom. (0/−1) lies 1.94 eV above the valence-band top and 3.59 eV below the conduction-band bottom.", "Counting from the valence-band top, the study from r²SCAN's energies, in the same gap, has (+1/0) at 0.87 eV; (0/−1) at 2.09 eV.", "At a charge of −1, it has 2 Si at 1.78 Å and 2 Mg at 2.09 to 2.13 Å, where N had 2 Si at 1.76 Å and 2 Mg at 2.11 Å. At a charge of 0, with one unpaired electron and 61% of the atoms' spin on one C, it has 2 Si at 1.82 Å and 2 Mg at 2.15 to 2.23 Å, where N had 2 Si at 1.76 Å and 2 Mg at 2.11 Å. At a charge of +1, with two unpaired electrons and 60% of the atoms' spin on one C, it has 2 Si at 1.86 Å and 2 Mg at 2.30 to 2.36 Å, where N had 2 Si at 1.76 Å and 2 Mg at 2.11 Å.", "HSE06 often makes so wide a gap too narrow, by a few tenths of an eV or, in the widest, by over 2 eV, so levels may lie further from one edge or both than is given, and one just inside the true gap may be missed.", "The remaining notes are on the crystal's structure and ground state.", "Learned potentials relaxed some other structures of this formula and put them higher, and DFT didn't calculate them, so one may still be lower."]}, "run_times": {"this_property": ["Our DFT code, r²SCAN single point (16 atoms, 72 k-points): 8 s on 4 vCPUs (Intel Xeon).", "Our DFT code, HSE06 single point with band energies (16 atoms, 36 k-points, bands at 1 k-point): 19 s on 16 vCPUs (AMD EPYC).", "Our DFT code, r²SCAN single point with band energies (16 atoms, 108 k-points, bands at 4 k-points): 9 s on 4 vCPUs (AMD EPYC).", "Our DFT code, r²SCAN DFPT Γ-point phonons, permittivity and Born charges with their ground state (16 atoms, 72 k-points, 288-point k-mesh for the field's response in a reduced basis): 4.5 min on 16 vCPUs (AMD EPYC).", "pydefect, finite-size charge corrections, 10 runs: 2 to 3 s each on 4 vCPUs, summing to 21 s.", "Its runs, timed or not, include those on the perfect crystal, and the semilocal search for the defect's structures."]}}